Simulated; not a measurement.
{"formula": "Sm3Rh4Sn13", "space_group": "Pm-3n", "property": "optical response and colour of a metal", "method": {"name": "r²SCAN", "program": "our DFT code", "known_error": "In our tests on 21 metals, its reflectance near 633 nm missed the measured one by 4 percentage points in the median, but by 19 to 28 in copper, TiN and AuAl₂, and in an earlier test by 38 in VN."}, "notes": ["The spectrum is that of independent particles, without local fields or spin–orbit coupling. The free electrons' damping isn't calculated, but taken as 0.1 eV. The transitions between bands are smeared by 0.1 eV, and their lifetimes, which would smooth peaks and dips, are left out.", "A reflectance is a flat surface's at normal incidence, and the colour is that of its mirror reflection in daylight. They and ε are means over polarisations. The film is free-standing and has that mean ε, and the sunlight is AM1.5G. The sphere is far smaller than the wavelength, and a value for a range is a mean over photon energy. The dip is the lowest clear local minimum from 390 to 750 nm, and its place is only rough.", "The 4f electrons of Sm are held in the core, so every transition from or to them is missing.", "The lowest plasmon is taken as the first energy at which ε₁ rises through zero with an ε₂ under 2, or under 5 if that zero is sharp. The strongest peak of energy loss can lie far higher. Over 8 eV ε₁ often grazes zero, so the plasmon can be many eV wide, and another zero could have counted. Its energy hasn't been tested against measurement.", "The remaining notes are on the crystal's structure and ground state.", "Sm is calculated as trivalent, with its 4f electrons held in the core, so their moment and levels are left out. Its PAW file is pslibrary's, regenerated with an added f projector that was set by agreement with VASP.", "The ground state's values with spin–orbit coupling are our DFT code's without it, plus the changes that VASP finds in r²SCAN, since our DFT code can't add it with our PAW files that hold 4f electrons in the core."], "structure": {"cell": {"a": 9.714}, "sites": [["Sm", "6c", 0.25, 0, 0.5], ["Rh", "8e", 0.25, 0.25, 0.25], ["Sn", "2a", 0, 0, 0], ["Sn", "24k", 0, 0.1532, 0.3076]], "relaxed_in": "r²SCAN", "starting_structure": "a measured one from the Crystallography Open Database"}, "values": {"unscreened_plasma_energy_of_free_electrons_eV": 1.94, "lowest_plasmon_eV": 14.55, "interband_onset_eV": null, "reflectance_percent": {"450 nm": 62, "550 nm": 59, "633 nm": 58, "650 nm": 59}, "permittivity_at_633_nm": {"ε1": 1.9, "ε2": 29}, "dip_in_reflectance": {"wavelength_nm": 600, "reflectance_percent": 58}, "interband_ε2": {"0.5 eV": 102, "0.75 eV": 53, "1 eV": 40, "1.25 eV": 37, "1.5 eV": 35, "2 eV": 28, "3 eV": 18, "5 eV": 8.8}, "colour_CIELAB": {"L*": 81, "a*": 0, "b*": -2, "C*": 2}, "sunlight_absorbed_by_an_opaque_piece_percent": 39, "daylight_through_a_10_nm_film_percent": 15, "absorption_of_a_small_sphere_in_water_um2_per_um3": {"400 to 700 nm": 11, "700 to 1350 nm": 3.7}, "mean_interband_ε2_from_800_to_2500_nm": 49}, "ground_state": {"method": "r²SCAN", "program": "our DFT code", "energy_above_hull_meV_per_atom": 0, "magnetic_order_without_4f_moments": "none"}, "notes_on_the_results": {"notes": ["The mean ε₁ first rises through zero at 0.10 eV, but with an ε₂ of 302 that is too damped to count as a plasmon. The lowest zero that is sharp, or has little loss, is the plasmon at 14.55 eV.", "The mean ε₂ of the transitions between bands is already over 1 at 0.3 eV, the lowest energy that is looked at, so no onset is given. A clear window, in which it stays under 1 just above the plasmon, is looked for only where the plasmon lies under 5 eV.", "The absorption of a small sphere of it in water has no strong, clear peak between 0.5 and 5 eV, but rises to 59 μm² per μm³ by 5 eV. The sphere's plasmon needs ε₁ near −3.5 and a small ε₂."]}, "run_times": {"this_property": ["Our DFT code, r²SCAN single point with independent-particle optics (40 atoms, 5×5×5 k-mesh, 611 bands, k·p interpolation between the k-points): 2.1 min on 16 vCPUs (Intel Xeon)."]}}